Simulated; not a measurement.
{"formula": "Sn2Sb2Te5", "space_group": "P-3m1", "property": "Seebeck coefficient against doping and temperature", "of": {"carriers": "holes"}, "method": {"name": "Boltzmann equation at a constant relaxation time, on r²SCAN's bands with spin–orbit coupling and without rVV10", "program": "The DFT code and BoltzTraP2 26.3.1", "known_error": "In our tests on six undoped semimetals at 300 K, it had the wrong sign in four, and missed the measured coefficients by 9 to 177 μV/K. In later tests with the DFT code on ScAs and WSi₂, whose bands overlap by over 1 eV, it had the right signs, and missed their small coefficients by up to 7 μV/K. In our tests on 18 doped crystals with gaps under 1 eV in r²SCAN, it missed 76 measured coefficients by 24 μV/K in the median, and nine in ten by under 100. Our checks add no k-points between the lines that a note describes, so a value can occasionally be off by several times what they show, above all where many bands cross near an edge, as in a supercell."}, "notes": ["The undoped values hang on the gap, and the coefficient above all on the assumption that electrons and holes have the same relaxation time.", "Each mass is that of one parabolic band with as many holes and the same conductivity or Seebeck coefficient. Those are of the holes alone, and count the undoped crystal's own among them.", "The values without an axis are for grains of all orientations side by side.", "While one sign of carrier conducts, the coefficient depends on how the relaxation time changes with energy, and not on its length. The second set of values has scattering in proportion to the density of states, which in doped crystals missed measurements by more, nearly always falling short, and sometimes had the wrong sign.", "The highest power factor is sought among the dopings of 10¹⁷ to 10²¹ per cm³ that give the coefficient the carriers' own sign, and leave the Fermi level within 0.5 eV of the gap.", "Doping only moves the Fermi level in the static crystal's bands, which is crude at 10²¹ per cm³. Phonon drag and polarons are left out, and whether the crystal can be so doped or so heated isn't calculated.", "The remaining notes are on the crystal's structure and ground state.", "Without spin–orbit coupling, a narrow gap in r²SCAN+rVV10 of a compound of Sb, Te, Hg or Tl can be too wide as well as too narrow.", "With spin–orbit coupling a gap in r²SCAN+rVV10 is usually too narrow, so it needn't be nearer the real one than the gap without."], "caution": "Some of these results are doubtful; see the notes after them.", "values": {"net_doping_per_cm3": [1e+18, 1e+19, 1e+20, 1e+21], "seebeck_coefficient_microvolt_per_K": {"300 K": [253, 264, 135, 36], "600 K": [170, 246, 203, 65], "900 K": [121, 149, 219, 91]}, "seebeck_coefficient_with_scattering_by_density_of_states_microvolt_per_K": {"300 K": [null, 10, 37, -11], "600 K": [25, 34, 42, 0], "900 K": [19, 24, 45, 14]}, "seebeck_coefficient_by_axis_microvolt_per_K": {"a": {"300 K": [231, 250, 130, 34], "600 K": [133, 220, 196, 62], "900 K": [90, 119, 206, 88]}, "c": {"300 K": [406, 327, 152, 42], "600 K": [343, 350, 224, 72], "900 K": [250, 264, 254, 98]}}, "conductivity_over_relaxation_time_1e18_per_ohm_m_s": {"300 K": [0.32, 1.9, 16, 91], "600 K": [1.9, 2.5, 13, 83], "900 K": [5.5, 5.8, 12, 72]}, "conductivity_over_relaxation_time_by_axis_1e18_per_ohm_m_s": {"a": {"300 K": [0.42, 2.3, 19, 96], "600 K": [2.4, 3.0, 15, 87], "900 K": [6.6, 6.9, 14, 76]}, "c": {"300 K": [0.12, 0.99, 11, 83], "600 K": [1.0, 1.6, 10, 74], "900 K": [3.2, 3.6, 9.4, 64]}}, "undoped_seebeck_coefficient_microvolt_per_K": {"300 K": 103, "600 K": 157, "900 K": 118}, "undoped_seebeck_coefficient_with_scattering_by_density_of_states_microvolt_per_K": {"300 K": 31, "600 K": 23, "900 K": 19}, "undoped_seebeck_coefficient_by_axis_microvolt_per_K": {"a": {"300 K": 80, "600 K": 120, "900 K": 86}, "c": {"300 K": 308, "600 K": 339, "900 K": 248}}, "undoped_conductivity_over_relaxation_time_1e18_per_ohm_m_s": {"300 K": 0.23, "600 K": 1.9, "900 K": 5.4}, "undoped_conductivity_over_relaxation_time_by_axis_1e18_per_ohm_m_s": {"a": {"300 K": 0.31, "600 K": 2.4, "900 K": 6.6}, "c": {"300 K": 0.07, "600 K": 0.97, "900 K": 3.2}}, "undoped_carriers_of_each_sign_per_cm3": {"300 K": 5.9e+17, "600 K": 8.5e+18, "900 K": 3.1e+19}, "fermi_level_below_the_valence_band_top_eV": {"300 K": [0.01, 0.07, 0.16, 0.35], "600 K": [-0.02, 0.0, 0.12, 0.33], "900 K": [-0.04, -0.03, 0.06, 0.3]}, "conductivity_mass_in_electron_masses": {"300 K": [0.13, 0.15, 0.17, 0.31], "600 K": [0.19, 0.2, 0.21, 0.34], "900 K": [0.25, 0.25, 0.26, 0.39]}, "seebeck_mass_in_electron_masses": {"300 K": [0.39, 0.77, 1.1, 1.2], "600 K": [1.0, 1.0, 1.1, 1.1], "900 K": [1.1, 1.1, 1.1, 1.1]}, "highest_power_factor_over_relaxation_time_1e10_W_per_m_K2_s": {"300 K": 30, "600 K": 60, "900 K": 82}, "doping_at_that_power_factor_per_cm3": {"300 K": 9e+19, "600 K": 2e+20, "900 K": 3e+20}, "seebeck_coefficient_at_that_power_factor_microvolt_per_K": {"300 K": 145, "600 K": 161, "900 K": 159}, "gap_of_these_bands_eV": 0.03}, "structure": {"cell": {"a": 4.369, "c": 17.587}, "sites": [["Sn", "2d", "1/3", "2/3", 0.1076], ["Sb", "2c", 0, 0, 0.3246], ["Te", "1a", 0, 0, 0], ["Te", "2d", "1/3", "2/3", 0.4179], ["Te", "2d", "1/3", "2/3", 0.7872]], "relaxed_in": "r²SCAN+rVV10", "starting_structure": "a calculated one, made by putting other elements into a structure from the Materials Project or the Crystallography Open Database and relaxing it with the learned potential PET-OMat"}, "ground_state": {"method": "r²SCAN+rVV10", "program": "dft", "energy_above_hull_meV_per_atom": 2, "magnetic_order": "none"}, "notes_on_the_results": {"notes": ["The undoped crystal's own electrons and holes change the coefficient by 10 μV/K or more up to 10¹⁸ per cm³ at 300 K, up to 10¹⁹ at 600 K and up to 10²⁰ at 900 K, and the second set's often at heavier doping and lower temperature too. Those values hang on the gap, and on giving electrons and holes the same relaxation time. r²SCAN usually makes a gap too narrow. HSE06 gives these bands a gap of 0.15 eV.", "The bands have a gap of 0.03 eV, against a gap of 0.32 eV without spin–orbit coupling. A narrow gap or an overlap can change much with the method, and these results with it.", "The sums count the calculated bands' states within 1.2 eV of the band edges, with BoltzTraP2's limit on the Fermi function's argument (fd._FD_XMAX) set to 60. For the second set, our script finds the mean squared velocity at each energy in bins of 0.005 meV, on up to eight randomly shifted k-meshes.", "BoltzTraP2 interpolated the bands from 1,742 k-points that symmetry leaves distinct, and misses further points near the edges by about 1 meV. The crystal's lattice planes lie up to 17.6 Å apart, so each k-point near a band edge was put on a line of 16 across the zone, at right angles to those planes. As a check, the sums were repeated with lines of half as many, and with a Fourier series that is smoother from one line to the next, and on a coarser mesh of the interpolated bands, each time with other random shifts. That changes the given tables of Seebeck coefficients and conductivities by 4% or less, with a coefficient's size taken as at least 86 μV/K and at most 500. Any that it changes by over 5%, or doesn't give, is null, as is an axis's coefficient wherever its conductivity is. So is any mass or power factor that rests on one, or itself changes by over 10%, or whose best doping isn't settled."]}, "run_times": {"this_property": ["r²SCAN single point, 2 runs (9 atoms): 7 s (36 k-points) and 11 s (225 k-points) on 4 vCPUs (AMD EPYC).", "r²SCAN single point with band energies, 4 runs (9 atoms, 98 k-points): from 10 s (bands at 14 k-points) to 19 s (bands at 72 k-points) on 4 vCPUs (AMD EPYC), summing to 56 s.", "r²SCAN+SOC single point with band energies, 4 runs (9 atoms, 98 k-points): from 14 s (bands at 27 k-points) to 34 s (bands at 97 k-points) on 16 vCPUs (AMD EPYC), summing to 99 s.", "r²SCAN+SOC single point with band energies, 7 runs (9 atoms, 98 k-points): from 75 s (bands at 219 k-points) to 3.5 min (bands at 218 k-points) on 16 vCPUs (Intel Xeon), summing to 16 min.", "BoltzTraP2, band interpolation and Boltzmann transport, 4 runs (9 atoms, 10 bands): from 57 s (878 irreducible k-points) to 1.8 min (1,742 irreducible k-points) on 4 vCPUs (AMD EPYC), summing to 5.7 min.", "Together these used 5.0 vCPU-hours."]}}